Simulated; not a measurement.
{"material": "Ti₃Au on Ga₂AsSb(001)", "family": "metallic compounds on III–V and II–VI semiconductors", "design": {"semiconductor": "Ga2AsSb", "face": "(001)", "contact": "Ti3Au"}, "name": "Ti₃Au on Ga₂AsSb(001)", "semiconductor": "Ga2AsSb", "semiconductor_face": "(001)", "contact": "Ti3Au", "contact_structure": "relaxed from COD 1510314", "contact_space_group": "Pm-3n", "spin": "none, so any magnetic order is left out", "terminating_element": null, "segregated_element": null, "method": "Periodic cells of alternating semiconductor and contact, each with two interfaces and its own orientation of the contact, which takes the strain. The learned potential PET-MAD chose each cell's endings and arrangement. Our DFT code then relaxed all but the semiconductor's middle in r²SCAN (with that build's own PAW datasets, at 480 eV). That build's own runs of the bulk crystals set its energies and levels against tables of the crystals' lattices, energies of formation and HSE06 band edges. Those tables and the comparison with measurements were made beforehand, with older builds of our DFT code. A barrier joins r²SCAN's Fermi level to the bulk's HSE06 band edges through the electrostatic potential in that middle, with spin–orbit coupling in the valence edge. It and the interface energy are means of the cell's two interfaces. The interface energy is against the bulk semiconductor and the strained contact, whose strain energy is the learned potential's, at the chemical potentials given, which are in the middle of any range that is left free, and against the pure element for any added atoms. That with no reservoir has each cell at the potentials that favour it least, of those that the two crystals allow with the difference between the two mixed elements held as given. A relaxation has settled once its forces are under 0.12 eV/Å and the next step promises under 0.03 eV, or once they are under 0.35 eV/Å and two steps have gained under 0.03 eV.", "check_against_measurements": {"summary": "This method failed its comparison with measurements on such contacts. Against 47 published barriers of cleanly laid contacts on III–V crystals, nearly all pure metals and two on an antimony-covered face, it was 0.30 eV off (root mean square), and 0.19 eV too low on average. The difference between two contacts on one crystal was 0.22 eV off, which is worse than the 0.17 eV of predicting none, though the difference between two semiconductors under one metal did beat that. These compounds, the ordered alloys and interface energies are unchecked. So these values are this method's, and aren't known to be a real contact's.", "properties": {}}, "notes": ["arsenic's chemical potential is against its layers as r²SCAN relaxed them, which lie much further apart than in grey arsenic", "every interface is clean and at 0 K; the search lets the outer 3 to 4 Å of each crystal mix, which for a reactive metal can take up most or all of the contact, as that may be only 11 Å thick", "the search is short and can miss the lowest arrangement, and the barriers have no image lowering or band bending", "the k-mesh is shifted to leave out the zone's centre, so states at a band's very edge aren't sampled; a negative barrier means that the Fermi level lies in the band, and its size is rough", "VASP supplied the band edges' small steps from the k-mesh to the true extrema, and the spin–orbit shift", "the two mixed elements' chemical potentials differ as the energies of formation of GaAs and GaSb do, or as nearly as the contact allows", "Ga₂AsSb is an ordered crystal, which stands for the alloy with equal parts", "a parent compound's calculated gap is 0.2 to 0.4 eV too narrow, so this crystal's is probably narrower than the real alloy's"], "caution": "Some of these results are doubtful; see the notes after them.", "electron_barrier_eV": 0.1, "hole_barrier_eV": 0.32, "hse06_band_gap_eV": 0.41, "interface_energy_J_per_m2": -0.18, "interface_energy_with_no_reservoir_J_per_m2": 0.34, "values_are": "means over the cells", "cells_without_a_result": 0, "barrier_standard_error_eV": 0.32, "barrier_standard_error_is": "from the difference between a cell's two interfaces", "chemical_potentials_against_the_elements_eV": {"Ga": -0.2, "As": -0.63, "Sb": -0.2, "Ti": -0.27, "Au": -0.8}, "cells": [{"contact_face": "(110)", "contact_strains_percent": [0.6, -5.2], "area_angstrom2": 104.6, "formula": "As30Au18Ga47Sb24Ti74", "electron_barrier_eV": 0.1, "hole_barrier_eV": 0.32, "interface_energy_J_per_m2": -0.18, "rough_electron_barriers_at_the_semiconductors_upper_and_lower_faces_from_the_field_in_its_middle_eV": [0.41, -0.22], "depth_of_the_deepest_atom_whose_bonding_differs_from_the_bulks_angstrom": 4.3, "k_mesh": [4, 2, 1], "largest_force_eV_per_angstrom": 0.099, "relaxation_settled": true, "thickest_mixed_layer_angstrom": 1.5, "contact_atoms": 92, "contact_atoms_over_3.6_angstrom_from_the_semiconductors": 54, "structure_from_the_learned_potential": {"lattice_angstrom": [[8.351, -0.0, 0.0], [0.0, 12.527, 0.0], [4.018, -3.071, 38.126]], "species": ["Au", "Au", "Au", "Au", "Au", "Au", "Ti", "Ti", "Ti", "Ti", "Ti", "Ti", "Ti", "Ti", "Ti", "Ti", "Ti", "Ti", "Ti", "Ti", "Ti", "Ti", "As", "As", "As", "As", "As", "As", "Ti", "Ti", "Ga", "Ga", "Ga", "Ga", "Sb", "Sb", "Sb", "Sb", "Ga", "Sb", "Sb", "Ga", "Ga", "Ga", "Ga", "Ga", "Ga", "As", "As", "As", "As", "As", "As", "Ga", "Ga", "Ga", "Ga", "Ga", "Ga", "Sb", "Sb", "Sb", "Sb", "Sb", "Sb", "Ga", "Ga", "Ga", "Ga", "Ga", "Ga", "As", "As", "As", "As", "As", "As", "Ga", "Ga", "Ga", "Ga", "Ga", "Ga", "Sb", "Sb", "Sb", "Sb", "Sb", "Sb", "Ga", "Ga", "Ga", "Ga", "Ga", "Ga", "As", "As", "As", "As", "As", "As", "Ga", "Ga", "Ga", "Ga", "Ga", "Ga", "Sb", "Sb", "Sb", "Sb", "Sb", "Sb", "Ga", "Ga", "Ga", "Ga", "Ga", "Ga", "Ti", "Ti", "As", "As", "As", "Ti", "As", "As", "As", "Ti", "Ti", "Ti", "Ti", "Ti", "Ti", "Ti", "Ti", "Ti", "Ti", "Ti", "Ti", "Ti", "Ti", "Ti", "Ti", "Ti", "Au", "Au", "Au", "Au", "Au", "Au", "Ti", "Ti", "Ti", "Ti", "Ti", "Ti", "Ti", "Ti", "Ti", "Ti", "Ti", "Ti", "Ti", "Ti", "Ti", "Ti", "Ti", "Ti", "Au", "Au", "Au", "Au", "Au", "Au", "Ti", "Ti", "Ti", "Ti", "Ti", "Ti", "Ti", "Ti", "Ti", "Ti", "Ti", "Ti", "Ti", "Ti", "Ti", "Ti", "Ti", "Ti"], "cartesian_positions_angstrom": [[1.368, 2.08, -16.362], [2.818, 6.286, -16.377], [4.184, 10.436, -16.348], [-0.002, 10.449, -16.344], [5.576, 2.106, -16.276], [6.963, 6.258, -16.279], [3.403, 3.561, -15.539], [0.788, 4.803, -15.541], [3.492, 0.518, -15.513], [0.688, 7.843, -15.516], [6.223, 11.982, -15.495], [6.31, 8.902, -15.496], [2.092, 10.44, -14.612], [3.513, 8.334, -14.544], [0.668, 0.022, -14.54], [7.693, 2.104, -14.488], [4.84, 6.254, -14.498], [6.265, 4.184, -14.395], [4.768, 10.9, -13.442], [7.641, 6.762, -13.411], [4.891, 1.597, -13.407], [7.767, 9.975, -13.426], [3.993, 4.134, -13.189], [0.185, 4.23, -13.195], [2.807, 0.113, -13.085], [1.382, 8.231, -13.084], [6.887, 12.5, -13.07], [5.645, 8.383, -13.073], [2.114, 5.808, -12.695], [2.057, 2.53, -12.782], [2.08, 10.442, -11.981], [6.031, 5.459, -11.722], [6.482, 2.956, -11.729], [6.263, 10.467, -11.322], [0.035, 6.259, -10.448], [4.17, 2.094, -10.443], [3.939, 6.332, -10.381], [0.217, 2.02, -10.406], [2.101, 4.12, -10.578], [3.999, 10.458, -10.105], [0.171, 10.429, -10.1], [8.344, 4.142, -8.742], [4.192, 4.225, -8.724], [4.112, 0.132, -8.668], [0.063, 8.224, -8.672], [4.171, 8.277, -8.612], [0.008, 0.091, -8.616], [6.234, 0.037, -7.315], [6.27, 4.177, -7.351], [6.297, 8.32, -7.313], [2.079, 12.57, -7.236], [2.088, 4.182, -7.291], [2.097, 8.322, -7.237], [6.264, 10.443, -5.924], [6.262, 2.114, -5.913], [6.266, 6.242, -5.913], [2.087, 10.445, -5.888], [2.083, 2.132, -5.88], [2.092, 6.235, -5.88], [0.0, 10.439, -4.326], [8.351, 2.088, -4.326], [0.0, 6.264, -4.326], [4.176, 10.439, -4.326], [4.176, 2.088, -4.326], [4.176, 6.264, -4.326], [0.0, 0.0, -2.748], [8.351, 4.176, -2.748], [8.351, 8.351, -2.748], [4.176, 12.527, -2.748], [4.176, 4.176, -2.748], [4.176, 8.351, -2.748], [6.264, -0.0, -1.374], [6.264, 4.176, -1.374], [6.264, 8.351, -1.374], [2.088, 12.527, -1.374], [2.088, 4.176, -1.374], [2.088, 8.351, -1.374], [6.264, 10.439, -0.0], [6.264, 2.088, -0.0], [6.264, 6.264, -0.0], [2.088, 10.439, -0.0], [2.088, 2.088, -0.0], [2.088, 6.264, -0.0], [0.0, 10.439, 1.579], [8.351, 2.088, 1.579], [0.0, 6.264, 1.579], [4.176, 10.439, 1.579], [4.176, 2.088, 1.579], [4.176, 6.264, 1.579], [0.0, 0.0, 3.158], [8.351, 4.176, 3.158], [8.351, 8.351, 3.158], [4.176, 12.527, 3.158], [4.176, 4.176, 3.158], [4.176, 8.351, 3.158], [6.264, -0.0, 4.531], [6.264, 4.176, 4.531], [6.264, 8.351, 4.531], [2.088, 12.527, 4.531], [2.088, 4.176, 4.531], [2.088, 8.351, 4.531], [6.272, 10.456, 5.924], [5.508, 2.106, 5.71], [6.243, 6.246, 5.966], [2.165, 10.438, 5.862], [2.955, 2.1, 5.624], [2.0, 6.238, 5.93], [0.12, 10.328, 7.526], [4.057, 5.607, 7.459], [-0.044, 6.253, 7.631], [4.165, 10.856, 7.568], [2.288, 2.329, 8.164], [6.146, 2.557, 8.288], [0.173, 3.789, 8.633], [2.001, 12.305, 8.89], [4.137, 8.752, 9.11], [6.089, 12.7, 9.402], [0.966, 8.224, 9.464], [3.055, 6.582, 9.791], [4.114, 3.793, 9.642], [8.15, 11.162, 10.067], [2.723, 9.696, 11.167], [6.712, 9.405, 11.128], [1.069, 5.1, 11.041], [4.836, 11.149, 11.398], [4.011, 1.107, 11.091], [5.529, 5.382, 11.066], [8.238, 1.071, 11.116], [7.35, 3.558, 11.338], [1.955, 2.683, 11.361], [4.682, 7.899, 11.589], [7.574, 6.912, 11.456], [1.915, 12.074, 11.662], [1.916, 7.353, 12.352], [0.552, 9.431, 12.544], [3.296, 5.286, 12.453], [6.115, 1.12, 12.668], [4.704, 3.226, 12.558], [7.51, 11.532, 12.743], [3.386, 10.021, 13.582], [6.123, 8.924, 13.58], [0.505, 4.722, 13.49], [3.346, 13.123, 13.554], [0.578, 1.658, 13.528], [6.128, 5.827, 13.513], [3.998, 7.37, 14.342], [8.231, 7.356, 14.345], [2.628, 3.216, 14.338], [5.416, 11.545, 14.435], [6.808, 3.211, 14.361], [1.268, 11.547, 14.418], [4.721, 4.783, 15.313], [7.519, 13.134, 15.377], [1.936, 8.934, 15.333], [4.71, 1.632, 15.348], [7.517, 9.959, 15.364], [1.947, 5.806, 15.3], [1.938, 1.116, 16.249], [4.714, 9.443, 16.262], [7.511, 5.29, 16.226], [3.325, 11.547, 16.297], [6.107, 7.361, 16.241], [0.548, 3.204, 16.247], [3.321, 3.71, 17.11], [6.106, 12.058, 17.147], [0.545, 7.879, 17.12], [6.122, 2.697, 17.123], [0.552, 11.038, 17.162], [3.328, 6.856, 17.133], [4.023, 1.117, 18.091], [6.81, 9.455, 18.083], [1.243, 5.284, 18.065], [8.207, 1.115, 18.094], [2.629, 9.457, 18.087], [5.413, 5.284, 18.066], [1.94, 2.69, 19.047], [4.725, 11.041, 19.032], [7.512, 6.863, 19.016], [1.936, 12.063, 19.064], [4.71, 7.876, 19.032], [7.501, 3.707, 19.02], [7.515, 11.547, 19.908], [1.932, 7.368, 19.894], [4.705, 3.201, 19.9], [0.547, 9.463, 19.928], [3.321, 5.276, 19.918], [6.113, 1.112, 19.915], [0.549, 1.629, 20.84], [3.304, 9.973, 20.828], [6.112, 5.799, 20.794], [3.328, 13.124, 20.842], [6.111, 8.944, 20.805], [0.568, 4.773, 20.816]]}, "structure_relaxed_in_r2scan": {"lattice_angstrom": [[8.351, 0.0, 0.0], [0.0, 12.527, 0.0], [4.029, -3.076, 38.134]], "species": ["Au", "Au", "Au", "Au", "Au", "Au", "Ti", "Ti", "Ti", "Ti", "Ti", "Ti", "Ti", "Ti", "Ti", "Ti", "Ti", "Ti", "Ti", "Ti", "Ti", "Ti", "As", "As", "As", "As", "As", "As", "Ti", "Ti", "Ga", "Ga", "Ga", "Ga", "Sb", "Sb", "Sb", "Sb", "Ga", "Sb", "Sb", "Ga", "Ga", "Ga", "Ga", "Ga", "Ga", "As", "As", "As", "As", "As", "As", "Ga", "Ga", "Ga", "Ga", "Ga", "Ga", "Sb", "Sb", "Sb", "Sb", "Sb", "Sb", "Ga", "Ga", "Ga", "Ga", "Ga", "Ga", "As", "As", "As", "As", "As", "As", "Ga", "Ga", "Ga", "Ga", "Ga", "Ga", "Sb", "Sb", "Sb", "Sb", "Sb", "Sb", "Ga", "Ga", "Ga", "Ga", "Ga", "Ga", "As", "As", "As", "As", "As", "As", "Ga", "Ga", "Ga", "Ga", "Ga", "Ga", "Sb", "Sb", "Sb", "Sb", "Sb", "Sb", "Ga", "Ga", "Ga", "Ga", "Ga", "Ga", "Ti", "Ti", "As", "As", "As", "Ti", "As", "As", "As", "Ti", "Ti", "Ti", "Ti", "Ti", "Ti", "Ti", "Ti", "Ti", "Ti", "Ti", "Ti", "Ti", "Ti", "Ti", "Ti", "Ti", "Au", "Au", "Au", "Au", "Au", "Au", "Ti", "Ti", "Ti", "Ti", "Ti", "Ti", "Ti", "Ti", "Ti", "Ti", "Ti", "Ti", "Ti", "Ti", "Ti", "Ti", "Ti", "Ti", "Au", "Au", "Au", "Au", "Au", "Au", "Ti", "Ti", "Ti", "Ti", "Ti", "Ti", "Ti", "Ti", "Ti", "Ti", "Ti", "Ti", "Ti", "Ti", "Ti", "Ti", "Ti", "Ti"], "cartesian_positions_angstrom": [[1.375, 2.088, -16.408], [2.811, 6.276, -16.421], [4.198, 10.441, -16.375], [-0.011, 10.44, -16.37], [5.574, 2.096, -16.315], [6.964, 6.265, -16.317], [3.408, 3.568, -15.565], [0.781, 4.796, -15.561], [3.493, 0.539, -15.502], [0.692, 7.817, -15.5], [6.239, 11.981, -15.487], [6.299, 8.902, -15.487], [2.092, 10.439, -14.661], [3.519, 8.333, -14.56], [0.666, 0.023, -14.555], [7.692, 2.104, -14.518], [4.84, 6.257, -14.525], [6.263, 4.182, -14.349], [4.759, 10.885, -13.481], [7.644, 6.765, -13.43], [4.888, 1.596, -13.433], [7.777, 9.992, -13.468], [3.918, 4.156, -13.221], [0.251, 4.204, -13.221], [2.808, 0.093, -13.074], [1.383, 8.257, -13.071], [6.871, 12.493, -13.055], [5.661, 8.391, -13.056], [2.104, 5.874, -12.605], [2.061, 2.474, -12.622], [2.076, 10.447, -11.969], [6.072, 5.445, -11.756], [6.451, 2.923, -11.757], [6.258, 10.448, -11.337], [0.038, 6.264, -10.452], [4.138, 2.088, -10.454], [4.026, 6.297, -10.364], [0.143, 2.051, -10.369], [2.09, 4.163, -10.551], [4.012, 10.438, -10.111], [0.149, 10.441, -10.105], [8.288, 4.165, -8.726], [4.241, 4.187, -8.724], [4.105, 0.113, -8.675], [0.065, 8.237, -8.672], [4.175, 8.262, -8.613], [-0.005, 0.094, -8.611], [6.223, 0.026, -7.31], [6.264, 4.174, -7.292], [6.298, 8.323, -7.31], [2.072, 12.566, -7.244], [2.088, 4.176, -7.334], [2.1, 8.314, -7.243], [6.264, 10.439, -5.929], [6.262, 2.085, -5.903], [6.266, 6.263, -5.903], [2.087, 10.44, -5.899], [2.081, 2.124, -5.895], [2.094, 6.227, -5.895], [0.0, 10.439, -4.326], [8.351, 2.088, -4.326], [0.0, 6.264, -4.326], [4.176, 10.439, -4.326], [4.176, 2.088, -4.326], [4.176, 6.264, -4.326], [0.0, 0.0, -2.748], [8.351, 4.176, -2.748], [8.351, 8.351, -2.748], [4.176, 12.527, -2.748], [4.176, 4.176, -2.748], [4.176, 8.351, -2.748], [6.264, 0.0, -1.374], [6.264, 4.176, -1.374], [6.264, 8.351, -1.374], [2.088, 12.527, -1.374], [2.088, 4.176, -1.374], [2.088, 8.351, -1.374], [6.264, 10.439, 0.0], [6.264, 2.088, 0.0], [6.264, 6.264, 0.0], [2.088, 10.439, 0.0], [2.088, 2.088, 0.0], [2.088, 6.264, 0.0], [0.0, 10.439, 1.579], [8.351, 2.088, 1.579], [0.0, 6.264, 1.579], [4.176, 10.439, 1.579], [4.176, 2.088, 1.579], [4.176, 6.264, 1.579], [0.0, 0.0, 3.158], [8.351, 4.176, 3.158], [8.351, 8.351, 3.158], [4.176, 12.527, 3.158], [4.176, 4.176, 3.158], [4.176, 8.351, 3.158], [6.264, 0.0, 4.531], [6.264, 4.176, 4.531], [6.264, 8.351, 4.531], [2.088, 12.527, 4.531], [2.088, 4.176, 4.531], [2.088, 8.351, 4.531], [6.29, 10.458, 5.912], [5.491, 2.118, 5.717], [6.202, 6.254, 5.97], [2.189, 10.426, 5.87], [2.941, 2.105, 5.655], [1.989, 6.247, 5.946], [0.114, 10.373, 7.508], [4.032, 5.707, 7.505], [-0.094, 6.26, 7.62], [4.198, 10.799, 7.574], [2.217, 2.3, 8.19], [6.042, 2.556, 8.345], [0.085, 3.768, 8.571], [2.037, 12.271, 8.918], [4.443, 8.665, 9.078], [6.102, 12.648, 9.353], [0.922, 8.205, 9.504], [2.997, 6.674, 9.82], [4.011, 3.857, 9.653], [8.133, 11.169, 10.044], [2.774, 9.688, 11.139], [6.725, 9.362, 11.076], [1.069, 5.052, 10.997], [4.886, 11.14, 11.458], [4.002, 1.062, 11.086], [5.535, 5.373, 11.028], [8.258, 1.084, 11.062], [7.332, 3.531, 11.382], [1.993, 2.664, 11.412], [4.687, 7.879, 11.6], [7.58, 6.883, 11.454], [1.903, 12.038, 11.662], [1.929, 7.372, 12.462], [0.58, 9.447, 12.558], [3.308, 5.283, 12.451], [6.128, 1.105, 12.654], [4.719, 3.206, 12.601], [7.503, 11.53, 12.747], [3.406, 10.025, 13.562], [6.132, 8.911, 13.548], [0.523, 4.721, 13.452], [3.35, 13.111, 13.569], [0.591, 1.653, 13.507], [6.145, 5.826, 13.483], [4.027, 7.368, 14.372], [8.227, 7.343, 14.364], [2.637, 3.205, 14.356], [5.43, 11.54, 14.437], [6.833, 3.204, 14.365], [1.283, 11.545, 14.436], [4.73, 4.769, 15.302], [7.531, 13.114, 15.362], [1.947, 8.915, 15.324], [4.736, 1.646, 15.347], [7.533, 9.968, 15.353], [1.966, 5.806, 15.291], [1.949, 1.109, 16.248], [4.728, 9.433, 16.259], [7.523, 5.28, 16.223], [3.342, 11.54, 16.275], [6.121, 7.355, 16.231], [0.564, 3.202, 16.224], [3.336, 3.717, 17.136], [6.12, 12.062, 17.16], [0.557, 7.88, 17.138], [6.133, 2.683, 17.137], [0.565, 11.024, 17.177], [3.335, 6.842, 17.148], [4.032, 1.112, 18.082], [6.818, 9.447, 18.081], [1.255, 5.279, 18.062], [8.221, 1.109, 18.082], [2.64, 9.449, 18.083], [5.429, 5.281, 18.064], [1.947, 2.673, 19.02], [4.729, 11.018, 19.002], [7.524, 6.851, 19.0], [1.954, 12.07, 19.034], [4.72, 7.877, 19.011], [7.523, 3.717, 18.987], [7.533, 11.542, 19.902], [1.946, 7.364, 19.908], [4.713, 3.198, 19.896], [0.566, 9.46, 19.92], [3.329, 5.273, 19.911], [6.126, 1.109, 19.888], [0.575, 1.627, 20.834], [3.324, 9.981, 20.832], [6.128, 5.804, 20.807], [3.321, 13.116, 20.833], [6.117, 8.926, 20.814], [0.572, 4.755, 20.818]]}}], "notes_on_the_results": {"notes": ["in cell 1 the two interfaces together are rich in the semiconductor's anions, as the search could choose among a face's endings and add atoms; a real contact with fewer to draw on could have another barrier", "at electron barriers under 0.19 eV the Fermi level is inside r²SCAN's own conduction band, whose electrons may hold the barrier up", "a negative interface energy may mean that the two crystals gain by reacting, or may come from where a free chemical potential was put in its range. The barrier is that of the arrangements found, and another search could give a different one", "the search could add or remove atoms at the chemical potentials given, as if from a reservoir, and the interface energy includes what that gained; had the two crystals been their only source, with pure elements left over or the alloy's proportions shifted, the same cells would give 0.34 J/m², or less if those elements reacted in turn", "along (001) this ordered alloy is a stack of pure planes, and the search tried only three of each face's four endings, so which parent compound's layer meets the contact, and a surplus of up to a plane, may come from that limit or from only a slight preference"]}, "run_times": ["structure search with the learned potential PET-MAD (193 atoms): 1,033 s on 16 vCPUs (AMD EPYC).", "r²SCAN relaxation of a contact's cell in our DFT code (193 atoms): 254 s on 32 vCPUs (Intel Xeon).", "r²SCAN single point of a contact's cell in our DFT code (193 atoms): 105 s on 32 vCPUs (Intel Xeon).", "r²SCAN single point of the bulk semiconductor in our DFT code (4 atoms): 6 s on 16 vCPUs (Intel Xeon).", "r²SCAN single points of the bulk references in our DFT code, 6 runs (1 to 8 atoms): 4 to 9 s each on 8 vCPUs (AMD EPYC, Intel Xeon).", "r²SCAN single points of the bulk references in our DFT code (2 atoms): 6 s on 16 vCPUs (AMD EPYC)."]}